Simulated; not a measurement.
{"formula": "PbF2", "space_group": "Fm-3m", "property": "sound speeds, the Debye temperature, and rough estimates of the thermal conductivity", "method": {"name": "Christoffel's equation for sound, starting from the crystal as relaxed in BLYP", "program": "dft", "run_in": "BLYP", "by_quantity": ["Debye temperature, longitudinal speed of sound, transverse speed of sound: BLYP, from the elastic constants"], "in_general": "The elastic constants, from strained cells in the ground state's own method, give the speeds and the Debye temperature. Cahill's model gives the conductivity of a glass, and Slack's formula a rough one for the crystal, with no scattering calculated and the anharmonicity guessed from Poisson's ratio. In our test on 51 measured crystals, with r²SCAN's elastic constants, Slack's was typically off by a factor of 2.6, either way. The ground state's own program gives the stresses. Our own scripts fit the elastic constants to them, and apply the published formulas."}, "values": {"longitudinal_sound_speed_of_a_polycrystal_in_km/s": 3.55, "shear_sound_speed_of_a_polycrystal_in_km/s": 1.74, "Debye_mean_of_the_sound_speeds_in_km/s": 1.95, "highest_sound_speed_in_any_direction_in_km/s": 3.67, "lowest_sound_speed_in_any_direction_in_km/s": 1.63, "acoustic_impedance_of_a_polycrystal_in_MRayl": 25.9, "Debye_temperature_from_the_elastic_constants_in_K": 219, "least_lattice_thermal_conductivity_at_300_K_by_Cahill's_model_in_W/(m_K)": 0.53, "lattice_thermal_conductivity_at_300_K_by_Slack's_formula_in_W/(m_K)": 2.6}, "structure": {"cell": {"a": 6.063}, "sites": [["Pb", "4a", 0, 0, 0], ["F", "8c", 0.25, 0.25, 0.25]], "relaxed_in": "BLYP", "starting_structure": "a measured one from the Crystallography Open Database"}, "notes_on_the_results": {"notes": ["Sound, from the elastic constants by the DFT code's BLYP: in a polycrystal 3.55 km/s lengthwise and 1.74 in shear, from a bulk modulus of 62.4 GPa, a shear modulus of 22.1 GPa and a density of 7.31 g/cm³. Its acoustic impedance is 25.9 MRayl.", "The three waves' speeds in km/s are 3.67, 1.63 and 1.63 along a. Over all directions they range from 1.63 to 3.67.", "Debye temperature: 219 K, from a mean speed of 1.95 km/s, which is over the single crystal's directions and weights the slowest waves most.", "Cahill's model gives 0.53 W/(m K) at 300 K for the conductivity that its lattice would have as a glass, which is roughly the least that it could have.", "Slack's formula gives 2.6 W/(m K) at 300 K, for 3 atoms in the primitive cell and a Grüneisen parameter of 2.06, which is only guessed from Poisson's ratio, 0.34. No scattering of phonons was calculated."]}, "run_times": {"this_calculation": ["BLYP relaxation in a fixed cell for the elastic constants, 2 runs (3 atoms, 7×7×7 k-mesh, 3 steps): 3 s each on 4 vCPUs (Intel Xeon)."]}}